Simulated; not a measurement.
{"formula": "Rb3Au2I", "space_group": "I4/mmm", "property": "spin–orbit splittings at the band edges", "method": {"name": "r²SCAN with spin–orbit coupling", "program": "dft", "known_error": "In our tests on 11 semiconductors with no atom heavier than tellurium, r²SCAN's split-off energies were typically 5% under the measured ones (in Carrier and Wei, arXiv:cond-mat/0403409), while its gaps are usually too narrow, and its spin splittings have had only one test against measurement (Sakano et al., arXiv:1205.3005)."}, "notes": ["The bands, and so the gap, were made self-consistent with spin–orbit coupling, with no atom moved.", "The crystal has an inversion, which with time reversal keeps every level twofold, so no band's spins are split.", "Coordinates of k are in the reciprocal axes of the conventional cell.", "The remaining notes are on the crystal's structure and ground state.", "In an intermetallic compound, boride, carbide or silicide of a transition metal, the gap in r²SCAN can be too wide as well as too narrow."], "values": {"r²SCAN_gap_without_the_coupling_eV": 3.05, "r²SCAN_gap_with_the_coupling_eV": 2.98, "valence_top_at": "near k = (0.44, 0, 0.06)", "conduction_bottom_at": "near k = (0.47, 0, 0.97)", "valence_spin_splitting_meV": 0, "valence_spin_splitting_coefficient_α_eV_Å": 0, "conduction_spin_splitting_meV": 0, "conduction_spin_splitting_coefficient_α_eV_Å": 0}, "structure": {"cell": {"a": 5.054, "c": 21.341}, "sites": [["Rb", "2a", 0, 0, 0], ["Rb", "4e", 0, 0, 0.3291], ["Au", "4e", 0, 0, 0.1666], ["I", "2b", 0, 0, 0.5]], "relaxed_in": "r²SCAN", "starting_structure": "a calculated one from the Alexandria database"}, "ground_state": {"method": "r²SCAN", "program": "dft", "energy_above_hull_meV_per_atom": 64, "magnetic_order": "none"}, "notes_on_the_results": {"notes": ["Without the coupling, neither edge is a threefold level that lies clear of the other bands, so no split-off energy is given."]}, "run_times": {"this_property": ["r²SCAN+SOC single point with band energies (6 atoms, 75 k-points, with a search for the band edges over many further k-points): 8 s on 16 vCPUs (Intel Xeon)."]}}